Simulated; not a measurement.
{"formula": "LaScGe2", "space_group": "Pnma", "property": "electric field gradients and quadrupole couplings", "method": {"name": "r²SCAN", "program": "dft", "known_error": "In our tests on 74 crystals, 83 quadrupole couplings of various elements lay typically 10% from the measured ones, and within 25% four times in five, though small ones can be far off."}, "notes": ["The gradients are for atoms at rest. Vzz is the tensor's principal value of largest size. A coupling is the size of eQVzz/h, for the isotope's tabulated quadrupole moment Q (Stone, IAEA, INDC(NDS)-0833, 2021). A site's number counts its element's sites in the structure's order."], "caution": "Some of these results are doubtful; see the notes after them.", "values": {"sites": {"La": {"Vzz_1e21_V_per_m2": 7.04, "asymmetry": 0.02, "isotope": "139La", "quadrupole_coupling_size_MHz": 35.1, "highest_NQR_line_MHz": 7.51}, "Sc": {"Vzz_1e21_V_per_m2": 0.84, "asymmetry": 0.6, "Vzz_axis": "along b", "isotope": "45Sc", "quadrupole_coupling_size_MHz": 4.46, "highest_NQR_line_MHz": 0.919}, "Ge1": {"Vzz_1e21_V_per_m2": -10.9, "asymmetry": 0.75, "isotope": "73Ge", "quadrupole_coupling_size_MHz": 51.7, "highest_NQR_line_MHz": 8.21}, "Ge2": {"Vzz_1e21_V_per_m2": -8.08, "asymmetry": 0.26, "isotope": "73Ge", "quadrupole_coupling_size_MHz": 38.3, "highest_NQR_line_MHz": 6.35}}}, "structure": {"cell": {"a": 8.335, "b": 3.999, "c": 11.244}, "sites": [["La", "4c", 0.1294, 0.25, 0.1348], ["Sc", "4c", 0.4926, 0.25, 0.8917], ["Ge", "4c", 0.1669, 0.25, 0.8113], ["Ge", "4c", 0.2357, 0.25, 0.443]], "relaxed_in": "r²SCAN", "starting_structure": "a calculated one from the Alexandria database"}, "ground_state": {"method": "r²SCAN", "program": "dft", "energy_above_hull_meV_per_atom": 78, "magnetic_order": "none"}, "notes_on_the_results": {"notes": ["At La, Ge1 and Ge2, a coarser mesh of k-points may change the gradient by up to a quarter, or by 0.04 × 10²¹ V/m² where it is small."]}, "run_times": {"this_property": ["r²SCAN single point with electric field gradients, 2 runs (16 atoms): 21 s (264 k-points) and 55 s (480 k-points) on 16 vCPUs (Intel Xeon)."]}}